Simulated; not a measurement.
{"formula": "CsAgTiF6", "space_group": "P312", "property": "band gap", "method": {"name": "HSE06, without phonons or spin–orbit coupling, but for the values that name the coupling", "program": "dft"}, "notes": ["The change that spin–orbit coupling makes to the gap is from HSE06 made self-consistent with it."], "values": {"band_gap_eV": 4.69, "gap_type": "direct", "valence_top_at": "Γ", "conduction_bottom_at": "Γ", "least_direct_gap_eV": 4.69, "band_gap_with_spin_orbit_eV": 4.57, "least_direct_gap_with_spin_orbit_eV": 4.57}, "structure": {"cell": {"a": 6.003, "c": 5.948}, "sites": [["Cs", "1a", 0, 0, 0], ["Ag", "1d", "1/3", "2/3", 0.5], ["Ti", "1f", "2/3", "1/3", 0.5], ["F", "6l", 0.4197, 0.0687, 0.681]], "relaxed_in": "r²SCAN", "starting_structure": "a calculated one from the Alexandria database"}, "ground_state": {"method": "r²SCAN", "program": "dft", "energy_above_hull_meV_per_atom": 30, "band_gap_eV": 3.02, "magnetic_order": "none"}, "notes_on_the_results": {"notes": ["The remaining notes are on the crystal's structure and ground state.", "The crystal's relaxation began in space group C2 with 9 atoms in the primitive cell, and ended within 0.03 Å of the higher symmetry of space group P312."], "on_the_method": {"known_error": "In our tests on ten ionic halides to which it gave 4 to 6 eV, HSE06 was 1.1 to 2.6 eV narrower than the measured band gap."}}, "run_times": {"this_property": ["HSE06 single point with band energies (9 atoms, 36 k-points, bands at 5 k-points): 22 s on 16 vCPUs (Intel Xeon Platinum 8375C).", "r²SCAN+SOC single point with band energies (9 atoms, 32 k-points, with a search for the band edges over many further k-points): 22 s on 16 vCPUs (Intel Xeon).", "HSE06+SOC single point with band energies (9 atoms, 36 k-points, bands at 1 k-point): 2.2 min on 16 vCPUs (Intel Xeon).", "Together these used 46 vCPU-minutes."]}}